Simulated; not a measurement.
{"formula": "(NH4)6Sb4(SO4)3F12", "space_group": "P3", "property": "relaxed structure and ground state", "method": {"name": "HSEsol", "program": "dft", "in_general": "The crystal is relaxed with density functional theory in a plane-wave PAW code, using HSEsol, a hybrid of PBEsol with a quarter of exact exchange at short range, with spin. DFT starts from a learned potential's guess (PET-MAD or PET-OMat) where that lies near the starting structure, and from the starting structure too where the guess goes far. A few collinear magnetic orders are tried wherever a moment survives, and the relaxation keeps the starting symmetry unless such an order lowers it. All this is at 0 K, for perfectly ordered crystals, without zero-point energy, spin–orbit coupling, a Hubbard U or long-range dispersion forces. Here r²SCAN relaxes each crystal first and searches its magnetic orders. HSEsol then relaxes it again on a coarser k-mesh, and its energy is corrected to the usual mesh by the change that r²SCAN shows between the two. In HSE06, where we tested it, that leaves an error of about 2 meV per atom in an insulator, and up to 20 in a metal. Where both functionals give a crystal no moments and a gap of over 0.15 eV, and r²SCAN shows that the coarser mesh displaces its structure, that is corrected in the same way.", "caveats": ["HSEsol keeps HSE06's screening length, which HSE06's authors chose partly by its agreement with 13 solids' measured band gaps, and this crystal may have been among them."]}, "values": {"volume_Å3_per_atom": 10.29, "density_g_per_cm3": 2.94, "formation_energy_eV_per_atom": -1.339, "band_gap_eV": 5.47, "least_direct_gap_eV": 5.47, "magnetic_order": "none"}, "structure": {"cell": {"a": 17.096, "c": 7.44}, "sites": [["N", "3d", 0.0337, 0.2778, 0], ["N", "3d", 0.0633, 0.4788, 0.6833], ["N", "3d", 0.1183, 0.7352, 0.4673], ["N", "3d", 0.2644, 0.2261, 0.7901], ["N", "3d", 0.3895, 0.1143, 0.3575], ["N", "3d", 0.4519, 0.3944, 0.155], ["H", "3d", 0.0085, 0.5622, 0.1648], ["H", "3d", 0.0415, 0.2507, 0.1172], ["H", "3d", 0.0213, 0.7935, 0.7624], ["H", "3d", 0.0614, 0.2608, 0.8941], ["H", "3d", 0.0593, 0.4754, 0.5441], ["H", "3d", 0.0687, 0.6708, 0.499], ["H", "3d", 0.0762, 0.5406, 0.7309], ["H", "3d", 0.0665, 0.3474, 0.0145], ["H", "3d", 0.1136, 0.4668, 0.7239], ["H", "3d", 0.0873, 0.7735, 0.4509], ["H", "3d", 0.1492, 0.7362, 0.3489], ["H", "3d", 0.1649, 0.7611, 0.5696], ["H", "3d", 0.2563, 0.1654, 0.7461], ["H", "3d", 0.2759, 0.2324, 0.9273], ["H", "3d", 0.2865, 0.0334, 0.9754], ["H", "3d", 0.3184, 0.2771, 0.7212], ["H", "3d", 0.3316, 0.1125, 0.314], ["H", "3d", 0.3904, 0.0568, 0.3186], ["H", "3d", 0.3924, 0.3338, 0.1709], ["H", "3d", 0.3924, 0.1185, 0.4952], ["H", "3d", 0.4455, 0.1692, 0.3059], ["H", "3d", 0.4265, -0.0024, 0.7319], ["H", "3d", 0.4972, 0.4021, 0.2547], ["H", "3d", 0.4797, 0.3977, 0.031], ["Sb", "1a", 0, 0, 0.0026], ["Sb", "1b", "1/3", "2/3", 0.468], ["Sb", "1c", "2/3", "1/3", 0.3889], ["Sb", "3d", 0.0208, 0.1534, 0.5147], ["Sb", "3d", 0.2167, 0.7146, 0.9574], ["Sb", "3d", 0.5032, 0.197, 0.8779], ["S", "3d", 0.1286, 0.5081, 0.2227], ["S", "3d", 0.1971, 0.1699, 0.246], ["S", "3d", 0.4938, 0.3562, 0.6117], ["O", "3d", 0.0143, 0.8191, 0.4274], ["O", "3d", 0.031, 0.8794, 0.13], ["O", "3d", 0.046, 0.4468, 0.3189], ["O", "3d", 0.1301, 0.4705, 0.0439], ["O", "3d", 0.1311, 0.5953, 0.1966], ["O", "3d", 0.205, 0.0876, 0.2656], ["O", "3d", 0.2085, 0.522, 0.323], ["O", "3d", 0.2807, 0.2424, 0.1709], ["O", "3d", 0.4111, 0.3586, 0.5758], ["O", "3d", 0.4729, 0.2611, 0.62], ["O", "3d", 0.5318, 0.3992, 0.7874], ["O", "3d", 0.5604, 0.4027, 0.4681], ["F", "3d", 0.0609, 0.2621, 0.3768], ["F", "3d", 0.0991, 0.64, 0.8447], ["F", "3d", 0.1003, 0.0283, 0.837], ["F", "3d", 0.1049, 0.2346, 0.7021], ["F", "3d", 0.1567, 0.7629, 0.096], ["F", "3d", 0.1987, 0.4317, 0.7657], ["F", "3d", 0.2356, 0.6483, 0.633], ["F", "3d", 0.2459, 0.0659, 0.6285], ["F", "3d", 0.3927, 0.1878, 0.972], ["F", "3d", 0.4238, 0.0978, 0.7207], ["F", "3d", 0.4746, 0.0988, 0.0458], ["F", "3d", 0.563, 0.2711, 0.2288]], "relaxed_in": "HSEsol", "starting_structure": "one from the Crystallography Open Database (Waskowska and Lis, Acta Crystallographica C (39,1983-), 1988), to which we added H by geometry, and in which we moved one misplaced Sb site", "before_relaxation": {"space_group": "P3", "cell": {"a": 17.07, "c": 7.515}, "sites": [["N", "3d", 0.0291, 0.2685, 0], ["N", "3d", 0.0606, 0.4868, 0.6887], ["N", "3d", 0.131, 0.7407, 0.4645], ["N", "3d", 0.2683, 0.2304, 0.7914], ["N", "3d", 0.3896, 0.12, 0.3543], ["N", "3d", 0.4556, 0.3905, 0.1487], ["H", "3d", 0.0015, 0.5717, 0.1552], ["H", "3d", 0.0134, 0.2389, 0.1181], ["H", "3d", 0.0231, 0.7862, 0.7935], ["H", "3d", 0.0321, 0.2271, 0.9116], ["H", "3d", 0.0649, 0.4764, 0.5604], ["H", "3d", 0.0701, 0.6901, 0.4951], ["H", "3d", 0.0831, 0.5519, 0.7094], ["H", "3d", 0.0885, 0.3248, 0.0068], ["H", "3d", 0.0976, 0.4678, 0.7576], ["H", "3d", 0.1286, 0.7973, 0.4541], ["H", "3d", 0.1507, 0.7278, 0.3498], ["H", "3d", 0.1744, 0.7477, 0.559], ["H", "3d", 0.2539, 0.1733, 0.7308], ["H", "3d", 0.288, 0.2295, 0.9149], ["H", "3d", 0.3011, 0.0178, 0.9634], ["H", "3d", 0.3174, 0.2821, 0.7264], ["H", "3d", 0.3272, 0.1076, 0.3327], ["H", "3d", 0.391, 0.0629, 0.3463], ["H", "3d", 0.4074, 0.3271, 0.1287], ["H", "3d", 0.4094, 0.1465, 0.4744], ["H", "3d", 0.4307, 0.1632, 0.2639], ["H", "3d", 0.4545, 0.0033, 0.7273], ["H", "3d", 0.4872, 0.3947, 0.2617], ["H", "3d", 0.4993, 0.4105, 0.0491], ["Sb", "1a", 0, 0, 0.0077], ["Sb", "1b", "1/3", "2/3", 0.4666], ["Sb", "1c", "2/3", "1/3", 0.3711], ["Sb", "3d", 0.0239, 0.1556, 0.514], ["Sb", "3d", 0.2175, 0.7233, 0.9621], ["Sb", "3d", 0.5045, 0.199, 0.8701], ["S", "3d", 0.1272, 0.5138, 0.2346], ["S", "3d", 0.1971, 0.1687, 0.2434], ["S", "3d", 0.4978, 0.3628, 0.6027], ["O", "3d", 0.0105, 0.8224, 0.4264], ["O", "3d", 0.0339, 0.8732, 0.1232], ["O", "3d", 0.0396, 0.4502, 0.3115], ["O", "3d", 0.1317, 0.4834, 0.0532], ["O", "3d", 0.1349, 0.6034, 0.2238], ["O", "3d", 0.1972, 0.0808, 0.2483], ["O", "3d", 0.2011, 0.5183, 0.3431], ["O", "3d", 0.2824, 0.2392, 0.1832], ["O", "3d", 0.4187, 0.3699, 0.5562], ["O", "3d", 0.4739, 0.2661, 0.6073], ["O", "3d", 0.5281, 0.4014, 0.783], ["O", "3d", 0.5714, 0.4124, 0.4723], ["F", "3d", 0.063, 0.2652, 0.3803], ["F", "3d", 0.0971, 0.6531, 0.8515], ["F", "3d", 0.1016, 0.0297, 0.8492], ["F", "3d", 0.1081, 0.2343, 0.6973], ["F", "3d", 0.163, 0.7776, 0.0988], ["F", "3d", 0.189, 0.4282, 0.776], ["F", "3d", 0.2374, 0.6546, 0.6256], ["F", "3d", 0.2452, 0.0628, 0.6238], ["F", "3d", 0.4, 0.2003, 0.9679], ["F", "3d", 0.4201, 0.0981, 0.7242], ["F", "3d", 0.4756, 0.1054, 0.0465], ["F", "3d", 0.5625, 0.282, 0.2136]]}}, "notes_on_the_results": {"notes": ["Relaxed (NH₄)₆Sb₄(SO₄)₃F₁₂: space group P3, 183 atoms in the primitive cell, 10.29 Å³ per atom, 2.94 g/cm³", "Neighbours: N1, N2, N3, N4, N5 and N6 have 4 H at 1.02 to 1.04 Å. H1, H6, H8, H10, H14, H16, H18, H19 and H23 have 1 N at 1.03 to 1.04 Å, and face 1 O at 1.76 to 1.92 Å (N–H···O 150 to 177°). H2, H3, H4, H7, H9, H11, H12, H13, H20 and H21 have 1 N at 1.02 to 1.03 Å, and face 1 F at 1.76 to 1.97 Å (N–H···F 145 to 177°). H5 has 1 N at 1.04 Å, and faces 1 O at 1.73 Å (N–H···O 168°). H15 has 1 N at 1.02 Å, and faces 1 F at 2.34 Å (N–H···F 170°). H17 and H24 have 1 N at 1.03 Å, and face 1 O at 2.01 to 2.02 Å (N–H···O 168 to 178°). H22 has 1 N at 1.03 Å, and faces 1 F at 1.74 Å (N–H···F 154°). Sb1, Sb2 and Sb3 have 3 F at 1.95 to 1.97 Å and 3 O at 2.55 to 2.68 Å [SbF₃ trigonal pyramid]. Sb4 and Sb5 have 4 F (3 at 1.91 to 1.99 and 1 at 2.69 to 2.75 Å) and 2 O at 2.47 to 2.55 Å. Sb6 has 3 F (1 at 1.94 and 2 at 1.95 Å) and 2 O at 2.39 and 2.51 Å. S1, S2 and S3 have 4 O at 1.46 to 1.49 Å. O1, O2, O4, O5, O6, O7, O10 and O11 have 1 S at 1.47 to 1.49 Å and 1 Sb at 2.39 to 2.56 Å (S–O–Sb 112 to 129°). O3, O8 and O9 have 1 S at 1.46 Å. O12 has 1 S at 1.47 Å and 1 Sb at 2.68 Å (S–O–Sb 116°). F1, F5, F9, F11 and F12 have 1 Sb at 1.91 to 1.95 Å. F2, F4, F6, F8 and F10 have 1 H at 1.74 to 1.84 Å on another atom and 1 Sb at 1.94 to 1.99 Å. F3 and F7 have 2 Sb (1 at 1.97 and 1 at 2.69 to 2.75 Å) (138 to 141° apart).", "The strongest bonds, judged by their lengths, form separate Sb₄S₃O₁₂F₁₂, Sb₃S₃O₁₂F₉, NH₄ and SbF₃ groups, and the shortest contact between those is H–O at 1.73 Å. Between atoms other than H it is Sb–O at 2.68 Å.", "DFT ends in this structure from the starting structure.", "Formation energy: −1.339 eV per atom, from N₂ molecules, H₂ molecules, rhombohedral Sb (space group R-3m), orthorhombic S₈ (space group Fddd), O₂ molecules and F₂ molecules.", "Magnetism: no moments.", "r²SCAN had relaxed the crystal to 10.29 Å³ per atom.", "Band gap (HSEsol): 5.47 eV, direct, at Γ. On this structure r²SCAN's gap is 4.66 eV, and direct."]}, "run_times": {"this_calculation": ["The learned potential PET-MAD, first guess at the structure, which DFT may not use (183 atoms): 2.9 min on 4 vCPUs (Intel Xeon).", "r²SCAN single point, 4 runs (183 atoms): from 22 s (2 k-points) to 3.4 min (9 k-points, spin-polarised) on 16 vCPUs (Intel Xeon), summing to 7.0 min.", "r²SCAN relaxation, 5 runs (183 atoms): from 80 s (24 k-points, 2 steps) to 3.2 min (9 k-points, 11 steps) on 16 vCPUs, summing to 9.8 min.", "HSEsol relaxation (183 atoms, 2 k-points, 11 steps): 1.7 h on 32 vCPUs (Intel Xeon).", "r²SCAN single point with band energies, 2 runs (183 atoms, 9 k-points): 4.9 min (bands at 20 k-points) and 5.1 min (bands at 26 k-points) on 16 vCPUs (Intel Xeon).", "HSEsol single point with band energies (183 atoms, 3 k-points, bands at 2 k-points): 25 min on 32 vCPUs (AMD EPYC).", "Together these used 76 vCPU-hours."]}}